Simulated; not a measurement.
{"material": "amorphous Sn₄₈Zn₃₄W₁₈ oxide", "nominal_atomic_percent": {"O": 64.79, "Sn": 16.9, "W": 6.34, "Zn": 11.97}, "how_its_cells_were_made": "The learned potential PET-MAD-S 1.6 cooled 6 melts of about 100 atoms (starting temperature 3100 to 3900 K) at 67 to 86 K/ps, with its pressure corrected to DFT's, to 45% of their starting temperature, and then to 300 K in a few ps. VASP, in r²SCAN+rVV10 without spin, then relaxed each glass's atoms and volume at 0 K. Springs kept the hot anions from pairing. So fast a quench leaves more disorder than a real glass has, and the composition may really crystallise or unmix.", "cell": "Number 6 of 6. One cell's values scatter about the glass's.", "atoms_in_the_cell": {"O": 64, "Sn": 17, "W": 6, "Zn": 12}, "structure": {"method": "A learned potential's quench, last relaxed in r²SCAN+rVV10 by our DFT code.", "cubic_cell_side_angstrom": 10.698, "positions_angstrom": {"O": [[3.2, 10.15, 10.52], [3.64, 6.82, 8.37], [7.44, 3.93, 4.57], [7.56, 1.47, 0.89], [9.44, 9.71, 0.25], [4.89, 8.86, 3.1], [7.07, 6.62, 3.76], [3.09, 4.38, 7.64], [7.35, 7.12, 1.01], [2.65, 0.6, 7.21], [4.81, 6.13, 2.28], [7.44, 9.66, 4.23], [8.41, 0.97, 6.2], [9.63, 8.35, 2.94], [1.55, 5.27, 0.17], [6.4, 9.37, 0.49], [5.93, 1.5, 8.94], [8.63, 5.76, 6.98], [10.44, 9.03, 6.66], [9.74, 5.18, 3.06], [4.64, 4.82, 4.97], [1.11, 3.08, 8.85], [2.36, 5.94, 5.55], [5.68, 5.12, 7.55], [10.37, 6.84, 5.14], [9.39, 7.61, 9.0], [9.87, 3.48, 7.26], [6.01, 10.44, 6.38], [10.13, 6.88, 0.97], [4.89, 3.57, 2.34], [2.59, 0.49, 2.14], [1.3, 8.14, 10.39], [5.62, 1.42, 4.39], [7.31, 3.77, 9.91], [7.49, 3.16, 7.49], [1.94, 9.03, 7.91], [10.44, 2.69, 4.21], [1.71, 8.39, 2.69], [7.4, 4.25, 1.99], [0.16, 0.57, 7.45], [4.83, 4.47, 10.51], [8.18, 1.4, 3.6], [1.01, 1.16, 0.08], [2.08, 5.53, 2.88], [10.57, 0.12, 2.3], [5.27, 7.62, 6.11], [10.06, 2.85, 1.49], [6.57, 7.36, 9.05], [7.62, 9.86, 8.73], [8.13, 8.26, 6.57], [2.62, 0.23, 4.76], [4.37, 2.34, 6.8], [4.77, 1.52, 0.68], [0.49, 6.52, 7.75], [2.0, 8.65, 5.34], [2.6, 2.71, 3.72], [3.3, 1.81, 9.23], [4.71, 9.43, 8.47], [9.26, 1.84, 9.45], [2.55, 3.02, 0.96], [1.52, 2.67, 6.17], [4.09, 7.34, 0.14], [0.15, 0.21, 4.94], [9.81, 4.73, 9.67]], "Sn": [[0.23, 6.47, 9.75], [0.24, 8.82, 1.36], [5.96, 4.86, 3.48], [5.43, 7.9, 1.45], [3.14, 8.43, 9.43], [6.36, 8.63, 7.5], [9.58, 1.05, 0.65], [10.26, 1.96, 6.1], [6.17, 3.09, 0.76], [4.1, 5.97, 6.61], [4.66, 0.59, 7.77], [3.48, 4.83, 1.29], [1.45, 7.09, 4.23], [8.84, 3.34, 3.14], [8.61, 6.7, 2.49], [1.24, 1.28, 3.5], [7.93, 8.41, 10.15]], "W": [[9.7, 7.16, 6.84], [7.11, 0.62, 4.88], [2.92, 1.17, 0.38], [8.78, 3.45, 8.79], [2.43, 2.75, 7.75], [1.45, 9.98, 6.5]], "Zn": [[3.2, 9.68, 3.36], [5.66, 3.3, 8.24], [7.19, 4.69, 6.32], [0.8, 3.32, 0.03], [2.66, 4.36, 4.5], [5.23, 6.02, 9.39], [9.49, 9.95, 3.95], [6.34, 0.38, 10.43], [9.15, 10.26, 7.66], [0.48, 5.26, 1.81], [3.83, 1.82, 4.94], [6.08, 8.16, 4.47]]}}, "density": {"method": "The volume that VASP's r²SCAN+rVV10 gave after the learned potential's quench.", "known_error": "It was 4% from the measured density (root mean square) in 45 oxide glasses and dense films.", "g_per_cm3": 6.69}, "thermal_conductivity": {"method": "Calculated by the harmonic theory of Allen and Feldman, in r²SCAN+rVV10 without spin, by our plane-wave PAW DFT code. That relaxed the cell's atoms again at its volume, to 0.003 eV/Å, and found its force constants by perturbation theory, at 500 eV and Γ. They were interpolated to 4×4×4 wavevectors, with the long-ranged forces of the Born charges. A mode's diffusivity sums its couplings to the others by the heat flux, and we gave that sum's delta function a Gaussian's standard deviation of 1.1 meV, which is four spacings of the lower half of the modes. The modes have Bose–Einstein statistics, and the structure is frozen at every temperature. Anharmonicity, the long free paths of sound waves, any electrons' heat and a film's interfaces are left out.", "known_error": "It usually reads low, and it failed its check on films. For about 55 bulk oxide glasses at room temperature, it gave a median 0.8 of the measured value, and 0.65 to 1.1 for eight in ten. About a quarter of those were measured as diffusivities, which we multiplied by our own heat capacities. For 19 oxide and nitride films the median was 0.8 too, but that range was 0.5 to 1.6, and it predicted the changes between one laboratory's films no better than assuming none. In–Zn and In–Ga–Zn oxides read 0.45 to 0.75, and no oxide of Hf or Zr could be checked. Other temperatures are nearly unchecked, and the cold values can be much lower still, as Si₃N₄'s was at 100 K.", "at_300_k_w_per_m_k": 0.798, "along_x_y_and_z_at_300_k_w_per_m_k": [0.825, 0.779, 0.789], "by_temperature_w_per_m_k": {"100 K": 0.436, "150 K": 0.58, "200 K": 0.679, "250 K": 0.749, "300 K": 0.798, "400 K": 0.858, "500 K": 0.892, "600 K": 0.912}}, "dielectric_response": {"method": "Perturbation theory in r²SCAN+rVV10 by our DFT code, on a shifted 2×2×2 mesh, with the ions' part from the harmonic modes at Γ. One soft mode can dominate that part in a cell.", "known_error": "These weren't themselves checked against measurements. In 356 oxide cells both constants were a median 2% above those of a method in VASP, whose static constant erred by about 25% against measured oxides. That one was 1.6 to 1.8 times too high for five of nine films with much La or Zr, and only 0.4 to 0.6 of the four highest measured constants, those of Nb₂O₅, SrTa₂O₆, LaLuO₃ and a bismuth borate.", "electronic_dielectric_constant": 4.47, "static_dielectric_constant": 18.1, "mean_born_charges_e": {"O": -2.17, "Sn": 4.34, "W": 6.35, "Zn": 2.24}}, "run_times": ["r²SCAN+rVV10 relaxation, perturbation theory with a field and Allen–Feldman sums in our DFT code (99 atoms): 549 s on 16 vCPUs (AMD EPYC)."]}